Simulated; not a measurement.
{"fragment": "Al(CH3)3", "formula": "AlC3H9", "face": "CoAl(110)", "about": "Part of a network of reactions for the thermal atomic layer deposition of CoAl on itself. The slab was cut from the crystal at rev-vdW-DF2's lattice (a = 2.839 Å), and is 6.2 Å thick, with its lowest 50% of atoms held and Al and Co outermost. It's the face that NiAl and RhAl have lowest in rev-vdW-DF2, and its surface energy is 5% above that of CoAl's own lowest, (210), at the middle of the film's range of chemical potentials. In rev-vdW-DF2's tests of this slab with Cl, CO and an adatom, a finer k-mesh than the energies' moved an energy of adsorption by up to 0.02 eV (0.8%), a wider cell (where the site was the same) by 0.006 eV (0.3%), and more held layers by 0.04 eV (1.9%), where the percentages are of those energies' mean size. The clean slab has no moment in rev-vdW-DF2, but r²SCAN+rVV10 has a magnetic state that is 41 meV an atom lower, which isn't used.", "method": "Plane-wave PAW DFT. rev-vdW-DF2 made the structures and vibrations, from starts that learned potentials proposed, and r²SCAN+rVV10, optB88-vdW and RPBE are single points on those structures. optB88-vdW is close kin to rev-vdW-DF2, so their agreement shows little, and RPBE has no dispersion, so it binds large fragments too weakly. A star marks what is adsorbed. Each fragment is alone in its cell on a clean face, where a film that grows is crowded and rough. Energies are electronic, with no zero-point energy unless they say so. The slab is Al32Co32, with its lowest 32 atoms held, in a cell of 0.91 nm² by 22.5 Å, with a dipole correction. Its k-mesh is 2×2 shifted for structures and 3×3 shifted for energies, which are extrapolated from a Gaussian smearing of 0.2 eV. Each energy had a search for lower electronic states. rev-vdW-DF2's also tested for a magnet, and the other methods have spin only where it found one. Free molecules and solids were relaxed in rev-vdW-DF2 too, in cells and meshes of their own, and each method has one cutoff for them and the slab. Atoms count as bonded within 1.22 times the sum of their covalent radii plus 0.1 Å, and hollows of different stacking aren't told apart. Wavenumbers are with the slab held still, so by the reduced mass the stretch of a bond to one of its atoms is too low, by up to about half where that atom is much the lighter.", "search": "The learned potential PET-MAD relaxed 112 starts, which were made by bringing the free molecule down onto the face, and as that could put its centre on the slab, 48 more that were docked. It then tried 64 changes to the lowest. Another learned potential relaxed 144 more starts. DFT relaxed 4 of the proposed structures.", "known_errors": ["Against 9 binding energies of H, O and small molecules on Ru, Rh and Ir, derived from measurements, the mean absolute error was 0.33 eV (29% of the mean size) in rev-vdW-DF2, 0.49 (43%) in r²SCAN+rVV10, 0.33 (29%) in optB88-vdW and 0.29 (25%) in RPBE. In rev-vdW-DF2, all of them were too strong. RPBE's error is mostly that of NH₃ and two alkanes, which it binds too weakly or not at all. In rev-vdW-DF2, 7 differences between them of over 0.2 eV (0.61 on average) were 25% off, and 100% had the right sign. So rev-vdW-DF2 missed our pass mark (0.2 eV and 25%, with differences under 50% off and 85% right in sign). Trends between faces are barely tested. No measured case had a halogen, a precursor or a large ligand, or was on Mo or a compound.", "In all 26 whole reactions that were checked against tabulated enthalpies (of metal halides, carbonyls and RuO₄), all four methods put the way from the gaseous precursor to the film too far uphill, by a mean 1.6 to 1.9 eV a molecule (47% to 57% of the mean size). Their spread doesn't show this error, and how it's shared among the steps is unknown.", "A random 75 early fragments were searched again, about three times as hard and from another seed. In rev-vdW-DF2 that found a state over 0.1 eV lower (3% of a mean formation energy) in 6 of them, by at most 0.8 eV. The larger ones among them had had about 50 to 65 starts on PET-MAD, where later ones have 112."], "first_starts_that_became_something_else_on_PET-MAD": {"Al(CH3)2* + CH3*": 50}, "adsorption_energy_eV": {"reaction": "Al(CH3)3(g) → Al(CH3)3*", "rev-vdW-DF2": -1.33, "r²SCAN+rVV10": -1.7, "optB88-vdW": -1.21, "RPBE": -0.18, "range": "1.52 eV, 138% of their mean size (0.49 eV without RPBE)", "signs": "agree"}, "formation_energy_eV": {"reaction": "Al(solid) + 3 CH4(g) → Al(CH3)3* + 1.5 H2(g)", "rev-vdW-DF2": 0.68, "r²SCAN+rVV10": 0.48, "optB88-vdW": 0.61, "RPBE": 1.93, "range": "1.45 eV, 157% of their mean size (0.20 eV without RPBE)", "signs": "agree"}, "desorption": {"about": "Whole, by detailed balance with an ideal gas, assuming that every collision sticks with no barrier, on 15 sites a nm². It may react sooner. The adsorbate's atoms vibrate harmonically on a rigid slab, with imaginary modes and those under 50 cm⁻¹ raised to that, which understates the entropy of what is loosely bound.", "°C": [200, 300, 400], "rev-vdW-DF2_zero_point_change_on_adsorbing_eV": 0.05, "free_energy_of_adsorption_at_10_Pa_eV": {"rev-vdW-DF2": [0.11, 0.4, 0.69], "r²SCAN+rVV10": [-0.26, 0.03, 0.32], "optB88-vdW": [0.23, 0.52, 0.81]}, "log10_rate_constant_per_s": {"rev-vdW-DF2": [5.2, 7.5, 9.0], "r²SCAN+rVV10": [1.2, 4.2, 6.3], "optB88-vdW": [6.4, 8.5, 9.9], "range": [5.2, 4.3, 3.6]}, "unbound_at_this_structure_or_too_weakly_bound_for_a_rate_in": ["RPBE"]}, "in_rev-vdW-DF2": {"bonded": "Al to 1 Al and 2 Co; C to 1 Co (×2)", "bonds_to_the_slab_Å": {"Al1–Co(s)": [2.39, 2.39], "Al1–Al(s)": [2.61], "C2–Co(s)": [2.19], "C10–Co(s)": [2.19]}, "own_bonds_Å": {"Al1–C2": 2.15, "Al1–H5": 2.02, "Al1–C6": 1.97, "Al1–C10": 2.15, "Al1–H12": 2.02}, "bader_charge_e": 0.04, "bader_charges_e": {"Al1": 1.9, "C2": -0.54, "C6": -0.7, "C10": -0.54}, "work_function_eV": {"clean": 5.0, "with_it": 4.29}, "d_band_centre_of_the_bonded_atoms_when_clean_eV": -0.72, "largest_move_of_a_slab_atom_Å": 0.27, "wavenumbers_cm-1": "71 79 100 108 125 139 160 194 213 235 238 300 400 431 619 647 650 678 687 701 719 1183 1259 1268 1364 1374 1395 1400 1414 1434 2698 2714 2915 2916 2922 2997 3004 3005 3005", "poses_and_their_eV_above_it_on_the_structures_mesh": [["Al to 1 Al and 2 Co; C to 1 Co (×2)", 0.0], ["Al to 1 Al and 2 Co; C to 1 Co (×2)", 0.02]], "structure_Å": "Al1 0.00 0.00 1.91; C2 1.93 0.92 2.14; H3 3.03 0.77 2.12; H4 1.75 1.91 2.58; H5 1.71 0.20 2.98; C6 -1.04 0.74 3.40; H7 -1.07 1.84 3.36; H8 -0.64 0.45 4.39; H9 -2.09 0.39 3.36; C10 -0.22 -2.13 2.14; H11 0.29 -3.11 2.12; H12 0.38 -1.67 2.98; H13 -1.21 -2.30 2.58; Al(s) -1.30 0.92 -0.16; Co(s) 1.24 0.89 0.07; Co(s) -0.42 -1.47 0.07"}, "doubts": ["Some of these results are doubtful; see the notes after them."], "notes_on_the_results": {"doubts": ["In DFT 1 of its 4 starts didn't stay whole, and the lowest of those became Al(CH3)2* + CH3*, so this minimum may be a high and short-lived one, whose energy is no guide to how strongly the face binds it."]}, "run_times": ["a search for a fragment's poses with the learned potential PET-MAD (77 atoms): 1,484 s on 16 vCPUs (AMD EPYC).", "relaxations with a learned potential, and not DFT (77 atoms): 38 s on one shared H100.", "rev-vdW-DF2 relaxation of a slab, 5 runs (64 to 77 atoms): 17 to 200 s each on 16 vCPUs (AMD EPYC).", "rev-vdW-DF2 single point on a slab, with a search for lower electronic states, 3 runs (64 to 77 atoms): 11 to 310 s each on 16 vCPUs (AMD EPYC).", "r²SCAN+rVV10 single point on a slab, with a search for lower electronic states, 2 runs (64 to 77 atoms): 62 to 111 s each on 16 vCPUs (AMD EPYC).", "optB88-vdW single point on a slab, with a search for lower electronic states, 2 runs (64 to 77 atoms): 23 to 40 s each on 16 vCPUs (AMD EPYC).", "RPBE single point on a slab, with a search for lower electronic states, 2 runs (64 to 77 atoms): 15 to 27 s each on 16 vCPUs (AMD EPYC).", "rev-vdW-DF2 force constants of an adsorbate by finite differences in the DFT code, 3 runs (77 atoms): 274 to 339 s each on 16 vCPUs (AMD EPYC)."]}